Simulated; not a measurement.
{"formula": "C4H8N4", "space_group": "P2_1/c", "property": "band gap", "method": {"name": "HSE06, without phonons or spin–orbit coupling, but for the values that name the coupling", "program": "dft", "known_error": "In our tests on crystals of molecules or rare-gas atoms, HSE06's gap was 2 to 4.6 eV narrower than our G₀W₀'s and 3.8 narrower than one measured band gap, though 0.3 above one edge of absorption."}, "notes": ["Coordinates of k are in the reciprocal axes of the conventional cell."], "values": {"band_gap_eV": 6.3, "gap_type": "direct", "valence_top_at": "zone-boundary point k = (0.5, 0, 0)", "conduction_bottom_at": "zone-boundary point k = (0.5, 0, 0)", "least_direct_gap_eV": 6.3, "band_gap_with_spin_orbit_eV": 6.3}, "structure": {"cell": {"a": 5.713, "b": 7.527, "c": 12.402, "beta": 94.49}, "sites": [["C", "4e", 0.0365, 0.0884, 0.2237], ["C", "4e", 0.1555, 0.6524, 0.4308], ["C", "4e", 0.2115, 0.7236, 0.5407], ["C", "4e", 0.2331, 0.0718, 0.3077], ["H", "4e", 0.0665, 0.6999, 0.5911], ["H", "4e", 0.1689, 0.0203, 0.3819], ["H", "4e", 0.2401, 0.6327, 0.0395], ["H", "4e", 0.2727, 0.1316, 0.6504], ["H", "4e", 0.3147, 0.2007, 0.3253], ["H", "4e", 0.3891, 0.1867, 0.0991], ["H", "4e", 0.3682, -0.017, 0.2804], ["H", "4e", 0.3704, 0.6592, 0.576], ["N", "4e", 0.0555, 0.1721, 0.127], ["N", "4e", 0.1758, 0.5225, 0.2746], ["N", "4e", 0.2458, 0.2307, 0.5937], ["N", "4e", 0.2973, 0.5622, 0.3727]], "relaxed_in": "r²SCAN+rVV10", "starting_structure": "a measured one from the Crystallography Open Database"}, "ground_state": {"method": "r²SCAN+rVV10", "program": "dft", "energy_above_hull_meV_per_atom": 200, "band_gap_eV": 5.21, "magnetic_order": "none"}, "notes_on_the_results": {"notes": ["Spin–orbit coupling doesn't change the gap in r²SCAN on this structure, and so is taken not to change HSE06's.", "The remaining notes are on the crystal's structure and ground state.", "Its volume ends 8% smaller than in the measured structure from which it began. The calculation leaves out thermal and zero-point expansion."]}, "run_times": {"this_property": ["HSE06 single point with band energies (64 atoms, 18 k-points, bands at 7 k-points): 48 s on 16 vCPUs (Intel Xeon).", "r²SCAN single point, 2 runs (64 atoms): 12 s (16 k-points) and 27 s (72 k-points) on 16 vCPUs (Intel Xeon).", "r²SCAN single point with band energies, 3 runs (64 atoms, 16 k-points): from 6 s (bands at 10 k-points) to 1.9 min (bands at 56 k-points) on 16 vCPUs, summing to 2.2 min.", "r²SCAN+SOC single point with band energies (64 atoms, 16 k-points, with a search for the band edges over many further k-points): 34 s on 16 vCPUs (Intel Xeon).", "Together these used 68 vCPU-minutes.", "Of these, the runs added for a study of the band edges with spin–orbit coupling (methods run: r²SCAN, r²SCAN+SOC) used 55 vCPU-minutes.", "A calculation may also rest on runs that weren't added for it."]}}